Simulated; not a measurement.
{"formula": "Y6AgAl3", "space_group": "P2_1/m", "property": "relaxed structure and formation energy", "method": {"name": "r²SCAN", "program": "dft", "known_error": "On alloys and other crystals with few anions or none in our tests, it missed measured formation enthalpies by 0.05 eV per atom and volumes by 1.5% on average. Its competing phases and elements may have used any of our builds. Put on one zero, their energies agreed within 0.13 meV per atom in nine of ten, but about one magnetic run in fifty ended in another state."}, "notes": ["A learned potential took the relaxation's first steps, and DFT finished it. No distortion of lower symmetry was looked for, except any that an order of spins or orbitals brings, so the crystal may be unstable against one.", "The hull is built from a list of measured and predicted phases of these elements, in the same method. Most of those were relaxed by a learned potential and then loosely by DFT, which in a few left the potential's cell as it was.", "In our tests the cohesive energies of 22 transition metals missed by 0.4 eV per atom on average, and a compound carries its elements' errors in proportion.", "The states at the Fermi level are averaged over about 0.1 eV.", "A label such as Y1 counts that element's sites, in the structure's order.", "The formation energy is relative to hcp Y (ferromagnetic in r²SCAN, unlike the real metal; the moments lower that metal by about 40 meV per Y atom), fcc Ag and fcc Al.", "Our list of phases has no other structure of this formula, so none was compared."], "caution": "Some of these results are doubtful; see the notes after them.", "structure": {"cell": {"a": 9.127, "b": 5.157, "c": 11.462, "beta": 109.37}, "sites": [["Y", "2e", 0.0354, 0.25, 0.4134], ["Y", "2e", 0.2509, 0.25, 0.999], ["Y", "2e", 0.3681, 0.25, 0.3438], ["Y", "2e", 0.389, 0.25, 0.63], ["Y", "2e", 0.6635, 0.25, 0.1915], ["Y", "2e", 0.8421, 0.25, 0.8323], ["Ag", "2e", 0.547, 0.25, 0.9001], ["Al", "2e", 0.1108, 0.25, 0.7161], ["Al", "2e", 0.7294, 0.25, 0.5307], ["Al", "2e", 0.9729, 0.25, 0.1248]], "relaxed_in": "r²SCAN", "before_relaxation": {"source": "a calculated one from the Alexandria database", "space_group": "P2_1/m", "cell": {"a": 9.137, "b": 5.165, "c": 11.45, "beta": 109.37}, "sites": [["Y", "2e", 0.038, 0.25, 0.4137], ["Y", "2e", 0.2469, 0.25, 0.999], ["Y", "2e", 0.3686, 0.25, 0.3446], ["Y", "2e", 0.3909, 0.25, 0.6299], ["Y", "2e", 0.6657, 0.25, 0.1949], ["Y", "2e", 0.8411, 0.25, 0.8294], ["Ag", "2e", 0.546, 0.25, 0.9042], ["Al", "2e", 0.111, 0.25, 0.7152], ["Al", "2e", 0.7295, 0.25, 0.5289], ["Al", "2e", 0.972, 0.25, 0.1244]]}}, "values": {"formation_energy_eV_per_atom": -0.301, "energy_above_hull_meV_per_atom": 64, "cohesive_energy_eV_per_atom": 4.14, "band_gap_eV": 0.0, "states_at_fermi_level_per_eV_per_atom": 0.81, "unenhanced_sommerfeld_coefficient_mJ_per_K2_per_mol_of_atoms": 1.92, "density_g_per_cm3": 4.71, "volume_Å3_per_atom": 25.45, "magnetic_order": "ferromagnetic", "kind_of_order_is_decided_in_this_method": false, "net_moment_μB_per_formula_unit": 0.6, "dimensions_of_bonding": 3, "is_polar": false, "nearest_neighbours_Å": {"Y–Ag": 2.95, "Y–Al": 3.01}, "neighbours": {"Y1": "7 Al at 3.05 to 3.48 Å and 5 Y at 3.36 to 3.50 Å [anticuboctahedron]", "Y2": "4 Al (1 at 3.07, 2 at 3.30 and 1 at 3.31 Å), 3 Ag (2 at 3.16 and 1 at 3.26 Å) and 7 Y at 3.49 to 3.74 Å", "Y3": "4 Al (2 at 3.22, 1 at 3.28 and 1 at 3.65 Å) and 8 Y at 3.22 to 3.74 Å", "Y4": "1 Ag at 2.95 Å, 4 Al (1 at 3.01, 2 at 3.14 and 1 at 3.65 Å) and 6 Y at 3.22 to 3.42 Å", "Y5": "3 Ag (1 at 3.15 and 2 at 3.18 Å), 4 Al (1 at 3.16, 2 at 3.25 and 1 at 3.73 Å) and 7 Y at 3.42 to 3.68 Å", "Y6": "5 Al (2 at 3.03, 2 at 3.16 and 1 at 3.26 Å), 1 Ag at 3.04 Å and 5 Y (2 at 3.44, 2 at 3.49 and 1 at 3.58 Å)", "Ag": "8 Y at 2.95 to 3.26 Å", "Al1": "8 Y at 3.01 to 3.31 Å", "Al2": "11 Y at 3.14 to 3.73 Å and 1 Al at 3.42 Å [anticuboctahedron]", "Al3": "9 Y at 3.03 to 3.65 Å and 2 Al at 3.39 Å"}, "shortest_distances_of_other_pairs_Å": {"Ag–Ag": 3.73, "Ag–Al": 3.84}, "lowest_mixture_of_other_formulas": [{"formula": "Y3Al2", "space_group": "I4/mcm", "share_of_atoms": 0.75, "formation_energy_eV_per_atom": -0.4, "structure_is_by_analogy": true}, {"formula": "Y2Ag", "space_group": "Pnma", "share_of_atoms": 0.15, "formation_energy_eV_per_atom": -0.221, "structure_is_by_analogy": true}, {"formula": "YAg", "space_group": "Pm-3m", "share_of_atoms": 0.1, "formation_energy_eV_per_atom": -0.323, "structure_is_from": "the Materials Project"}], "energy_above_that_mixture_meV_per_atom": 64}, "notes_on_the_results": {"notes": ["The magnetic order is undecided, since the lowest states are too close to rank with confidence. DFT often gives a metal weak moments that the real one lacks, so this one's may not be real."]}, "run_times": {"relaxation_and_ground_state": ["The learned potential PET-MAD, first guess at the structure, which DFT may not use (20 atoms): 14 s on 4 vCPUs (AMD EPYC).", "r²SCAN single point (20 atoms, 24 k-points, spin-polarised): 2.0 min on 4 vCPUs (Intel Xeon).", "r²SCAN single point, 12 runs: from 5 s (20 atoms, 60 k-points, light settings) to 91 s (40 atoms, 30 k-points, spin-polarised, light settings) on 16 vCPUs, summing to 7.9 min.", "r²SCAN relaxation (20 atoms, 84 k-points, spin-polarised, 11 steps): 2.3 min on 16 vCPUs (AMD EPYC).", "r²SCAN single point with band energies (20 atoms, 168 k-points, bands at 160 k-points, spin-polarised): 57 s on 16 vCPUs (AMD EPYC).", "Together these used 3.1 vCPU-hours."]}}